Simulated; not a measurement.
{"material": "P6₃/mmc VP(10-10) on P6₃/mmc Ru(10-10)", "family": "joints between two conductors", "design": {"substrate": "Ru", "film": "VP", "fit": 1}, "method": "One abrupt interface between two stoichiometric slabs in vacuum, at 0 K, with the film strained to the substrate. Indices are on the axes of each space group's standard setting. Each crystal was relaxed beforehand in r²SCAN+rVV10 in VASP. The learned potential PET-MAD ranked its faces and endings, and with D3 chose the arrangement, and but for magnetic metals and some other magnets set the film's thinning and inner displacements and each slab's far face, which DFT holds as they are. r²SCAN+rVV10 in our DFT code (PAW, 480 eV, dipole correction) relaxed up to 6 Å on each side of the interface, and the same atoms of each slab alone, for up to three pairs of endings. The values are those of the pair with the highest work of separation less the cost of its two cuts, which is the potential's less what the bare slabs gain in DFT.", "check_against_measurements": {"summary": "The works were compared with published values for 30 pairs. The 6 pairs of solid elements, whose values rest on estimated surface energies, were 0.27 J/m² off (root mean square), but the 24 of a metal on a carbide, nitride or boride, mostly measured as liquid drops and then raised by 28% (the median by which the solid metals' calculated surface energies exceed their liquids' measured surface tensions), were 1.3 J/m² too high on average, and their differences hardly beat predicting none (1.15 against 1.26 J/m²). The work functions of 41 faces, nearly all of elements, were 0.31 eV off, and 0.11 eV too low on average. Works between other compounds, and the distance, are unchecked. About a fifth of the library was added after this comparison: most of its magnets, ordered alloys and semimetals, every crystal of over 24 atoms, and those with Pr, Nd or a noble gas.", "properties": {"work of separation": {"bar": "missed, with an error in a change of 1.18 J/m², against a bar of 0.45 and 1.44 for predicting no change", "least_change_taken_as_resolved": "1.45 J/m²"}, "contact potential": {"bar": "missed, with an error in a change of 0.41 eV, against a bar of 0.30 and 0.82 for predicting no change", "least_change_taken_as_resolved": "0.45 eV"}}}, "warnings": ["Nothing tests how far the two crystals would react in time, or whether this interface could be grown. Other faces, endings or oxygen contents can give very different values."], "substrate": {"formula": "Ru", "space_group": "P6_3/mmc", "lattice_lengths_A": [2.699, 2.699, 4.267], "face": "(10-10)", "cells_in_the_ending": 1, "outer_planes_before_relaxing": "Ru, Ru at 0.8 Å, Ru at 2.3 Å", "bare_work_function_eV": 4.89}, "film": {"formula": "VP", "space_group": "P6_3/mmc", "lattice_lengths_A": [3.137, 3.137, 6.195], "face": "(10-10)", "cells_in_the_ending": 1, "outer_planes_before_relaxing": "P, V₂ at 0.9 Å, P at 1.8 Å, P at 2.7 Å", "on_the_relaxed_bare_face": "each element's outermost atom lies at a depth of 0.0 Å for P and 1.1 Å for V", "note": "The lattice lengths are the unstrained crystal's, and the bare levels the strained film's.", "bare_work_function_eV": 4.9}, "fit": "3 cells of VP(10-10) on 5 of Ru(10-10), with [1-21-3] along [2-423], in 57.6 Å² and 110 atoms; the film is strained by +2.5% and −3.6% in the plane and +0.2% along its normal", "values": {"work_of_separation_J_per_m2": 4.3, "shortest_distance_across_A": 2.21, "contact_potential_eV": 0.01}, "standard_errors": {}, "definitions": {"work_of_separation_J_per_m2": "The energy to part the interface into two relaxed slabs, with the film still strained.", "shortest_distance_across_A": "The shortest distance between an atom of the substrate and one of the film.", "contact_potential_eV": "The film's work function less the substrate's, on the bare faces that join."}, "search": ["the learned potential PET-MAD, with D3's dispersion, relaxed 32 placings, and has a work of separation of 4.25 J/m² for this one", "Ru ends, before relaxing and in one cell of its face, in Ru, Ru at 0.8 Å, Ru at 2.3 Å", "VP ends, before relaxing and in one cell of its face, in P, V₂ at 0.9 Å, P at 1.8 Å, P at 2.7 Å"], "other_endings": [], "bonding": "shortest distance across 2.21 Å (P–Ru, the film's atom first); contacts within 1.17 times their covalent radii and 0.7 Å of both atoms' shortest: P–Ru 19.1 per nm² at 2.21–2.93 Å, V–Ru 24.3 per nm² at 2.49–3.13 Å", "structure": {"cell_A": [[-5.398, 4.267, 0.0], [-2.699, -8.534, 0.0], [0.0, 0.0, 38.4]], "symbols": "Ru Ru Ru Ru Ru Ru Ru Ru Ru Ru Ru Ru Ru Ru Ru Ru Ru Ru Ru Ru Ru Ru Ru Ru Ru Ru Ru Ru Ru Ru Ru Ru Ru Ru Ru Ru Ru Ru Ru Ru Ru Ru Ru Ru Ru Ru Ru Ru Ru Ru P V V P P V V P P V V P P V V P P V V P P V V P P V V P P V V P P V V P P V V P P V V P P V V P P V V P P V V P P V V P", "substrate_atoms": 50, "positions_from_the_learned_potential_A": [[-2.7, -1.07, 7.22], [-4.05, -3.2, 7.88], [-4.05, -1.07, 9.41], [-5.4, -3.2, 10.18], [-2.7, -1.07, 11.76], [-4.04, -3.2, 12.52], [-4.07, -1.06, 14.09], [-5.4, -3.19, 14.8], [-2.7, -1.07, 16.31], [-4.02, -3.35, 17.06], [-5.4, -5.34, 7.22], [-4.05, 1.06, 7.88], [-4.05, 3.2, 9.41], [-5.4, 1.06, 10.18], [-5.4, -5.33, 11.76], [-4.06, 1.07, 12.53], [-4.05, 3.19, 14.1], [-5.4, 1.07, 14.92], [-5.42, -5.32, 16.34], [-3.99, 1.15, 17.4], [-5.4, 3.2, 7.22], [-1.35, -3.2, 7.88], [-1.35, -1.07, 9.41], [-2.7, -3.2, 10.18], [-5.4, 3.2, 11.76], [-1.34, -3.2, 12.53], [-1.32, -1.08, 14.09], [-2.68, -3.2, 14.84], [-5.42, 3.14, 16.48], [-1.4, -3.28, 17.4], [-2.7, -5.34, 7.22], [-1.35, 1.06, 7.88], [-4.05, -5.34, 9.41], [-2.7, 1.06, 10.18], [-2.7, -5.33, 11.76], [-1.36, 1.06, 12.52], [-4.05, -5.33, 14.08], [-2.72, 1.06, 14.84], [-2.67, -5.34, 16.34], [-4.07, -7.33, 17.06], [-5.4, -1.07, 7.22], [-6.75, -3.2, 7.88], [-6.75, -1.07, 9.41], [-2.7, -7.47, 10.18], [-5.4, -1.07, 11.76], [-6.75, -3.2, 12.52], [-6.74, -1.06, 14.1], [-2.69, -7.48, 14.8], [-5.37, -1.01, 16.48], [-6.74, -3.2, 17.05], [-1.34, -3.91, 31.18], [-4.77, -0.25, 30.08], [-0.62, -1.88, 30.07], [-2.69, -1.06, 29.39], [-5.39, 1.07, 28.33], [-6.06, -1.09, 27.48], [-2.03, -2.46, 27.48], [-4.04, -1.77, 26.56], [-1.35, -3.91, 25.7], [-4.72, -0.35, 24.78], [-0.67, -1.77, 24.78], [-2.69, -1.06, 23.85], [-5.39, 1.07, 23.0], [-6.09, -1.06, 22.09], [-2.03, -2.51, 22.09], [-4.05, -1.74, 21.22], [-1.37, -3.94, 20.26], [-4.73, -0.3, 19.43], [-0.65, -1.82, 19.43], [-2.69, -1.06, 18.53], [-4.04, -5.33, 31.18], [-2.07, -5.94, 30.08], [-3.32, -3.3, 30.07], [-5.39, -2.48, 29.39], [-2.69, -4.62, 28.33], [-3.36, -6.78, 27.48], [-4.73, -3.88, 27.48], [-6.74, -3.2, 26.56], [-4.04, -5.33, 25.7], [-2.02, -6.04, 24.78], [-3.37, -3.19, 24.78], [-5.39, -2.48, 23.85], [-2.71, -4.63, 22.99], [-3.36, -6.75, 22.06], [-4.73, -3.9, 22.06], [-6.74, -3.19, 21.09], [-4.04, -5.33, 20.25], [-2.07, -6.03, 19.3], [-3.36, -3.14, 19.51], [-5.34, -2.34, 18.61], [-4.04, 1.78, 31.18], [-2.07, 1.17, 30.08], [-6.02, -4.72, 30.07], [-2.69, -8.17, 29.39], [-5.39, -6.04, 28.33], [-3.36, 0.34, 27.48], [-4.73, 3.23, 27.48], [-1.34, -0.35, 26.56], [-4.04, 1.78, 25.7], [-2.02, 1.07, 24.78], [-6.07, -4.62, 24.78], [-2.69, -8.17, 23.85], [-5.38, -6.03, 22.99], [-3.36, 0.39, 22.09], [-4.7, 3.2, 22.09], [-1.34, -0.39, 21.22], [-4.01, 1.82, 20.26], [-2.03, 1.02, 19.51], [-6.01, -4.63, 19.3], [-2.74, -8.32, 18.61]], "relaxed_positions_A": [[-2.7, -1.07, 7.22], [-4.05, -3.2, 7.88], [-4.05, -1.07, 9.41], [-5.4, -3.2, 10.18], [-2.7, -1.07, 11.76], [-4.04, -3.2, 12.52], [-4.07, -1.05, 14.11], [-5.41, -3.19, 14.8], [-2.7, -1.07, 16.32], [-4.04, -3.33, 17.09], [-5.4, -5.34, 7.22], [-4.05, 1.06, 7.88], [-4.05, 3.2, 9.41], [-5.4, 1.06, 10.18], [-5.4, -5.33, 11.76], [-4.06, 1.07, 12.53], [-4.05, 3.18, 14.11], [-5.4, 1.07, 14.92], [-5.4, -5.32, 16.36], [-4.01, 1.17, 17.41], [-5.4, 3.2, 7.22], [-1.35, -3.2, 7.88], [-1.35, -1.07, 9.41], [-2.7, -3.2, 10.18], [-5.4, 3.2, 11.76], [-1.34, -3.2, 12.53], [-1.33, -1.09, 14.11], [-2.69, -3.2, 14.87], [-5.43, 3.13, 16.47], [-1.39, -3.3, 17.41], [-2.7, -5.34, 7.22], [-1.35, 1.06, 7.88], [-4.05, -5.34, 9.41], [-2.7, 1.06, 10.18], [-2.7, -5.33, 11.76], [-1.36, 1.06, 12.52], [-4.05, -5.33, 14.08], [-2.71, 1.07, 14.87], [-2.69, -5.35, 16.36], [-4.06, -7.34, 17.09], [-5.4, -1.07, 7.22], [-6.75, -3.2, 7.88], [-6.75, -1.07, 9.41], [-2.7, -7.47, 10.18], [-5.4, -1.07, 11.76], [-6.75, -3.2, 12.53], [-6.74, -1.04, 14.11], [-2.69, -7.48, 14.8], [-5.37, -1.0, 16.47], [-6.75, -3.2, 17.06], [-1.35, -3.91, 31.22], [-4.77, -0.25, 30.12], [-0.62, -1.88, 30.12], [-2.7, -1.07, 29.44], [-5.4, 1.07, 28.37], [-6.06, -1.09, 27.53], [-2.03, -2.46, 27.53], [-4.05, -1.78, 26.61], [-1.35, -3.91, 25.75], [-4.72, -0.35, 24.82], [-0.67, -1.77, 24.82], [-2.7, -1.06, 23.9], [-5.4, 1.07, 23.03], [-6.09, -1.07, 22.11], [-2.03, -2.51, 22.11], [-4.06, -1.74, 21.24], [-1.38, -3.94, 20.27], [-4.74, -0.3, 19.41], [-0.66, -1.82, 19.41], [-2.7, -1.06, 18.52], [-4.05, -5.33, 31.22], [-2.08, -5.94, 30.12], [-3.32, -3.3, 30.12], [-5.4, -2.49, 29.44], [-2.7, -4.62, 28.37], [-3.36, -6.78, 27.53], [-4.73, -3.89, 27.53], [-6.75, -3.2, 26.61], [-4.05, -5.33, 25.75], [-2.02, -6.04, 24.82], [-3.37, -3.2, 24.82], [-5.4, -2.49, 23.9], [-2.71, -4.63, 23.02], [-3.36, -6.76, 22.08], [-4.73, -3.91, 22.08], [-6.75, -3.2, 21.12], [-4.05, -5.33, 20.28], [-2.1, -6.04, 19.27], [-3.38, -3.13, 19.49], [-5.37, -2.33, 18.63], [-4.05, 1.78, 31.22], [-2.08, 1.17, 30.12], [-6.02, -4.72, 30.12], [-2.7, -8.18, 29.44], [-5.4, -6.04, 28.37], [-3.36, 0.33, 27.53], [-4.73, 3.23, 27.53], [-1.35, -0.35, 26.61], [-4.05, 1.78, 25.75], [-2.02, 1.07, 24.82], [-6.07, -4.62, 24.82], [-2.7, -8.18, 23.9], [-5.38, -6.03, 23.02], [-3.36, 0.38, 22.11], [-4.7, 3.21, 22.11], [-1.34, -0.39, 21.24], [-4.01, 1.82, 20.27], [-2.01, 1.0, 19.49], [-5.99, -4.63, 19.27], [-2.73, -8.33, 18.63]], "largest_force_eV_per_A": 0.028}, "run_times": ["structure search with the learned potential PET-MAD and D3 (110 atoms): 118 s on 16 vCPUs (Intel Xeon).", "r²SCAN+rVV10 relaxation of a slab in our DFT code, 3 runs (50 to 110 atoms): 26 to 316 s each on 16 vCPUs (AMD EPYC).", "r²SCAN+rVV10 single point of a slab in our DFT code, 3 runs (50 to 110 atoms): 38 to 220 s each on 16 vCPUs (AMD EPYC, Intel Xeon)."]}